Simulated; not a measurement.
{"formula": "CsAgBr2", "space_group": "P4/nmm", "property": "relaxed structure and formation energy", "method": {"name": "r²SCAN+rVV10", "program": "dft", "known_error": "On compounds with a large volume per atom in our tests, it missed measured formation enthalpies by 0.06 eV per atom and volumes by 1.7% on average. Its competing phases and elements may have used any of our builds. Put on one zero, their energies agreed within 0.13 meV per atom in nine of ten, but about one magnetic run in fifty ended in another state."}, "notes": ["A learned potential took the relaxation's first steps, and DFT finished it. No distortion of lower symmetry was looked for, except any that an order of spins or orbitals brings, so the crystal may be unstable against one.", "The hull is built from a list of measured and predicted phases of these elements, in the same method. Most of those were relaxed by a learned potential and then loosely by DFT, which in a few left the potential's cell as it was.", "In our tests the cohesive energies of 22 transition metals missed by 0.4 eV per atom on average, and a compound carries its elements' errors in proportion.", "A label such as Br1 counts that element's sites, in the structure's order.", "The formation energy is relative to bcc Cs, fcc Ag and solid Br₂.", "r²SCAN+rVV10 puts Cu's and Ag's filled d levels too high, so such a compound's gap is typically 1 to 2 eV too narrow, and can close."], "values": {"formation_energy_eV_per_atom": -1.251, "energy_above_hull_meV_per_atom": 0, "cohesive_energy_eV_per_atom": 2.98, "band_gap_eV": 2.43, "gap_is_direct": false, "least_direct_gap_eV": 2.85, "density_g_per_cm3": 4.8, "volume_Å3_per_atom": 34.61, "magnetic_order": "none", "dimensions_of_bonding": 3, "is_polar": false, "nearest_neighbours_Å": {"Ag–Br": 2.61, "Cs–Br": 3.56}, "neighbours": {"Cs": "9 Br (1 at 3.56, 4 at 3.77 and 4 at 3.91 Å)", "Ag": "5 Br (1 at 2.61 and 4 at 2.81 Å) [AgBr₅ square pyramid]", "Br1": "4 Ag at 2.81 Å and 4 Cs at 3.91 Å", "Br2": "1 Ag at 2.61 Å and 5 Cs (1 at 3.56 and 4 at 3.77 Å)"}, "shortest_distances_of_other_pairs_Å": {"Cs–Ag": 3.94}, "lowest_mixture_of_other_formulas": [{"formula": "AgBr", "space_group": "Fm-3m", "share_of_atoms": 0.5, "formation_energy_eV_per_atom": -0.436, "structure_is_from": "the Materials Project"}, {"formula": "CsBr", "space_group": "Pm-3m", "share_of_atoms": 0.5, "formation_energy_eV_per_atom": -2.06, "structure_is_from": "the Materials Project"}], "energy_above_that_mixture_meV_per_atom": -3}, "measured": ["Measured on CsAgBr2 (Cmcm): volume 33.86 Å³/atom (diffraction)."], "structure": {"origin_choice": 2, "cell": {"a": 5.232, "c": 10.114}, "sites": [["Cs", "2c", 0.25, 0.25, 0.2875], ["Ag", "2c", 0.25, 0.25, 0.8975], ["Br", "2a", 0.75, 0.25, 0], ["Br", "2c", 0.25, 0.25, 0.6391]], "relaxed_in": "r²SCAN+rVV10", "before_relaxation": {"source": "a calculated one from the Materials Project", "space_group": "P4/nmm", "origin_choice": 2, "cell": {"a": 5.307, "c": 10.237}, "sites": [["Cs", "2c", 0.25, 0.25, 0.2911], ["Ag", "2c", 0.25, 0.25, 0.9007], ["Br", "2a", 0.75, 0.25, 0], ["Br", "2c", 0.25, 0.25, 0.6435]]}}, "notes_on_the_results": {"notes": ["Through its 5 Br, Ag shares edges with 4 Ag, and corners with 4 Ag (Ag–Br–Ag 137°). That count leaves out Cs.", "Another structure of this formula, a measured one (COD 1509157) in space group Cmcm, lies 3 meV per atom below the crystal, which counts as a tie, and its volume is about 5% smaller.", "The relaxed crystal is itself among the listed phases, one from the Materials Project, and the Materials Project or the COD lists a sample in its space group.", "No moments survive from a start with parallel spins.", "The band gap is indirect, from M to Γ. The least direct gap lies at Γ."]}, "run_times": {"relaxation_and_ground_state": ["r²SCAN+rVV10 single point, 2 runs (8 atoms): 10 s (150 k-points) and 13 s (36 k-points, spin-polarised) on 4 vCPUs (AMD EPYC).", "r²SCAN+rVV10 relaxation (8 atoms, 36 k-points, 6 steps): 12 s on 4 vCPUs (AMD EPYC).", "r²SCAN+rVV10 single point with band energies, 2 runs (8 atoms, 36 k-points): 6 s (bands at 9 k-points) and 9 s (bands at 43 k-points) on 4 vCPUs (AMD EPYC).", "Together these used 3.3 vCPU-minutes."]}}